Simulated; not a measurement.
{"formula": "AcMoO4", "space_group": "I4_1/a", "property": "relaxed structure and formation energy", "method": {"name": "r²SCAN+U (U = 2.7 eV on Mo)", "program": "dft", "known_error": "On oxides and halides with a U in our tests, it missed measured formation enthalpies by 0.03 eV per atom and volumes by 1% on average."}, "notes": ["A learned potential took the relaxation's first steps, and DFT finished it. No distortion of lower symmetry was looked for, except any that an order of spins or orbitals brings, so the crystal may be unstable against one.", "The values with spin–orbit coupling rest on a further run, with no atom moved and the spins started along c. All the others leave it out.", "The hull is built from a list of measured and predicted phases of these elements, in the same method. Most of those were relaxed by a learned potential and then loosely by DFT, which in a few left the potential's cell as it was.", "The energies of the metals with a U, and of O₂, F₂ and Cl₂, each have a shift that is fitted to measured formation enthalpies.", "The formation energy is relative to fcc Ac, Mo's fitted energy and O₂'s fitted energy.", "Our list of phases has no other structure of this formula, so none was compared.", "Actinium has no stable isotope, so this crystal is radioactive.", "Its gap is called direct or indirect in the zone of the magnetic cell, which is twice as large as the crystal's primitive cell and folds its bands.", "The gap in r²SCAN+U may be too narrow, but a U on Mo or W can also open a gap in a crystal that is really a metal.", "r²SCAN+U can choose the wrong magnetic order, or give one to a crystal that really has none.", "A U can give moments to a compound with one d electron that really has none, as it does the metal SrVO₃, and VO₂, whose ions really pair."], "caution": "Some of these results are doubtful; see the notes after them.", "structure": {"origin_choice": 2, "cell": {"a": 5.531, "c": 12.051}, "sites": [["Ac", "4a", 0, 0.25, 0.125], ["Mo", "4b", 0, 0.25, 0.625], ["O", "16f", 0.1435, 0.002, 0.2994]], "relaxed_in": "r²SCAN+U (U = 2.7 eV on Mo)", "before_relaxation": {"source": "a calculated one from the Alexandria database", "space_group": "I4_1/a", "origin_choice": 2, "cell": {"a": 5.573, "c": 12.163}, "sites": [["Ac", "4a", 0, 0.25, 0.125], ["Mo", "4b", 0, 0.25, 0.625], ["O", "16f", 0.1472, 0.0027, 0.298]]}}, "values": {"formation_energy_eV_per_atom": -2.851, "energy_above_hull_meV_per_atom": 15, "band_gap_eV": 1.41, "gap_is_direct": false, "least_direct_gap_eV": 1.49, "density_g_per_cm3": 6.97, "volume_Å3_per_atom": 15.36, "magnetic_order": "antiferromagnetic", "kind_of_order_is_decided_in_this_method": false, "net_moment_μB_per_formula_unit": 0.0, "formation_energy_with_spin_orbit_eV_per_atom": -2.848, "band_gap_with_spin_orbit_eV": 1.4, "dimensions_of_bonding": 3, "is_polar": false, "nearest_neighbours_Å": {"Mo–O": 1.84, "Ac–O": 2.57}, "neighbours": {"Ac": "8 O (4 at 2.57 and 4 at 2.63 Å) [AcO₈ triangular dodecahedron]", "Mo": "4 O at 1.84 Å [MoO₄ tetrahedron, angles 104 to 121°]", "O": "1 Mo at 1.84 Å and 2 Ac at 2.57 and 2.63 Å"}, "shortest_distances_of_other_pairs_Å": {"Ac–Mo": 3.91}, "lowest_mixture_of_other_formulas": [{"formula": "Ac2MoO6", "space_group": "I4_1/acd", "share_of_atoms": 0.75, "formation_energy_eV_per_atom": -3.137, "structure_is_by_analogy": true}, {"formula": "MoO2", "space_group": "P4_2/mnm", "share_of_atoms": 0.25, "formation_energy_eV_per_atom": -2.052, "structure_is_from": "the Materials Project"}], "energy_above_that_mixture_meV_per_atom": 15}, "notes_on_the_results": {"notes": ["Through its 8 O, Ac shares edges with 4 Ac, and corners with 8 Mo. Through its 4 O, Mo shares corners with 8 Ac.", "The magnetic order is undecided, since the lowest states are too close to rank with confidence.", "The gap depends on the order: in r²SCAN+U and on the same k-points, another state, with a net moment of 1.0 μB per formula unit, has a gap that is 0.12 eV narrower.", "Occupations of the d shells' natural orbitals, out of 1 for each spin, with U = 2.7 eV on Mo: Mo, majority 0.97, 0.39, 0.37, 0.35 × 2 and minority 0.37, 0.34 × 2, 0.32, 0.24.", "The electrons with a U may settle in several states, and this is the lowest that a search found in this cell."]}, "run_times": {"relaxation_and_ground_state": ["The learned potential PET-MAD, first guess at the structure, which DFT may not use (12 atoms): 22 s on 4 vCPUs (AMD EPYC).", "r²SCAN+U single point, 9 runs: from 8 s (12 atoms, 32 k-points, light settings) to 71 s (24 atoms, 16 k-points, spin-polarised, light settings) on 4 vCPUs (Intel Xeon), summing to 5.6 min.", "r²SCAN+U single point, 7 runs (spin-polarised): from 7 s (24 atoms, 18 k-points, light settings) to 76 s (24 atoms, 128 k-points) on 16 vCPUs, summing to 3.3 min.", "r²SCAN+U search for the lowest filling of the orbitals, 2 runs (spin-polarised, light settings): 30 s (24 atoms, 8 k-points) and 98 s (12 atoms, 16 k-points) on 4 vCPUs (Intel Xeon).", "r²SCAN+U relaxation (12 atoms, 75 k-points, spin-polarised, 7 steps): 56 s on 16 vCPUs (Intel Xeon).", "r²SCAN+U single point with band energies, 3 runs (24 atoms, spin-polarised): from 46 s (18 k-points, bands at 12 k-points) to 2.3 min (128 k-points, bands at 110 k-points) on 16 vCPUs (Intel Xeon), summing to 5.4 min.", "r²SCAN+U+SOC single point with band energies (24 atoms, 18 k-points, bands at 12 k-points): 6.5 min on 16 vCPUs (Intel Xeon).", "Together these used 4.8 vCPU-hours."]}}